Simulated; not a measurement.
{"material": "amorphous Hf₅₈Al₄₂ oxynitride with 7% N", "family": "amorphous high-κ oxides", "design": {"base": "Al", "second": "Hf", "second_percent": 58, "third": null, "third_percent": 0, "fourth": null, "fourth_percent": 0, "nitrogen": 7}, "nominal_atomic_percent": {"Al": 15.39, "Hf": 21.25, "N": 4.44, "O": 58.93}, "method": "One cell of this glass, which learned potentials quenched from the melt and DFT then relaxed. One cell's values scatter about the glass's. Springs kept the hot anions from pairing. So fast a quench leaves more disorder than a real glass has, and the composition may really crystallise or unmix. VASP then calculated the cells in r²SCAN+rVV10 at one k-point, without spin. A cell counts as relaxed if no force is over 0.15 eV/Å. A learned potential proposes how the ions follow a strain or a field, and directions in which it slides are pinned. That can leave one cell's modulus a fifth too high. The moduli are Voigt's averages, an upper bound. Neighbours are counted within 1.32 times the cation's usual distance to its three nearest anions, and their means are over the cations. The mean bond length averages each kind of bond's median. The formation energy is from the elements' crystals and molecules, whose runs had their own cutoff and k-meshes, with no correction. The electrons' responses are plain r²SCAN's. The spectrum is of independent electrons on a finer mesh, with the empty bands raised by HSE06's shift. Tauc's line is fitted where α is 30,000 to 200,000 per cm, and no gap is given where it ends well below the cells' lowest transitions. The index is at 633 nm, from ε∞ in a finite field, with that spectrum's dispersion.", "check_against_measurements": {"summary": "Against measurements on dense films and bulk glasses of oxides and oxynitrides, this method's mean error, and its root-mean-square error in a change, were: density 1% low and 5% (45 cases); Young's modulus 18% low and 21% (29 cases); index 1% high and 3% (34 cases); dielectric constant κ 3% low and 37% (76 cases); Tauc gap 13% low and 23% (31 cases, and 1 with no value). Over amorphous materials of all sorts, they were 1% high and 2% for 50 bond lengths, and 1% high and 13% for 53 coordination numbers. No formation energy or thermal conductivity was compared.", "properties": {"density": {"bar": "met", "least_change_taken_as_resolved": "12%"}, "Young's modulus": {"bar": "missed, with an error in a change of 21% (23% among films), against a bar of 11% and 64% for predicting no change", "least_change_taken_as_resolved": "26%"}, "refractive index": {"bar": "missed, with an error in a change of 4.1% among films, against a bar of 3.5% and 19% for predicting no change", "least_change_taken_as_resolved": "7%"}, "dielectric constant κ": {"bar": "missed, with an error in a change of 37% (45% among films), against a bar of 15% and 90% for predicting no change", "least_change_taken_as_resolved": "57%"}, "Tauc gap": {"bar": "missed, with an error in a change of 23%, against a bar of 9% and 39% for predicting no change", "least_change_taken_as_resolved": "26%"}, "mean bond length": {"bar": "missed, with an error in a change of 2.7% among films, against a bar of 2% and 22% for predicting no change", "least_change_taken_as_resolved": "4%"}, "mean coordination number": {"bar": "missed, with an error in a change of 13% (15% among films), against a bar of 10% and 69% for predicting no change", "least_change_taken_as_resolved": "17%"}}}, "atoms_in_the_cell": {"Al": 15, "Hf": 22, "N": 5, "O": 59}, "density_g_per_cm3": 7.413, "youngs_modulus_gpa": 143.346, "mean_coordination": 5.676, "mean_bond_length_angstrom": 2.03, "formation_energy_ev_per_atom": -3.363, "static_dielectric_constant": 13.284, "refractive_index": 1.992, "tauc_gap_ev": 4.695, "bulk_modulus_gpa": 117.013, "shear_modulus_gpa": 55.311, "electronic_dielectric_constant": 3.856, "hse06_gap_between_levels_at_gamma_ev": 4.336, "failures": [], "structure_from_the_learned_potential": {"cubic_cell_side_angstrom": 10.649, "positions_angstrom": {"Al": [[8.649, 0.086, 0.602], [8.124, 5.828, 6.157], [5.77, 1.706, 7.334], [1.127, 0.128, 0.674], [6.723, 2.012, 2.03], [1.773, 8.155, 8.086], [6.152, 0.608, 9.867], [8.825, 3.213, 0.916], [4.848, 9.136, 8.639], [7.19, 9.539, 3.177], [2.819, 2.819, 10.314], [0.006, 6.238, 7.851], [0.082, 2.25, 3.315], [5.961, 3.484, 10.381], [10.435, 4.128, 5.702]], "Hf": [[0.48, 5.122, 2.538], [8.288, 3.525, 8.25], [5.491, 7.811, 0.41], [5.552, 3.898, 5.095], [1.329, 10.08, 3.449], [3.132, 1.546, 5.087], [2.68, 0.628, 8.276], [9.495, 9.522, 8.689], [4.728, 6.525, 7.141], [7.57, 1.423, 4.79], [9.022, 7.664, 1.325], [10.607, 0.955, 6.288], [2.409, 5.544, 10.299], [3.772, 4.213, 2.321], [2.607, 3.917, 7.49], [2.198, 6.285, 5.162], [7.573, 6.682, 9.167], [2.729, 7.633, 2.044], [6.045, 6.85, 3.949], [9.723, 8.165, 4.442], [7.262, 9.296, 6.304], [3.991, 9.082, 5.187]], "N": [[8.902, 5.581, 7.853], [6.289, 5.699, 5.922], [5.549, 7.318, 8.976], [4.215, 3.955, 0.318], [1.014, 5.184, 6.656]], "O": [[7.823, 7.672, 3.176], [5.36, 5.091, 3.31], [5.728, 1.639, 0.585], [0.252, 9.643, 5.14], [2.658, 5.748, 3.172], [5.96, 8.937, 4.472], [3.606, 4.856, 5.87], [8.277, 7.541, 5.713], [7.811, 9.464, 1.488], [9.882, 2.801, 6.897], [7.006, 2.867, 6.372], [6.844, 4.71, 9.259], [0.027, 8.088, 7.574], [7.801, 8.5, 8.061], [2.744, 7.63, 6.69], [8.914, 10.599, 6.973], [3.275, 10.572, 6.399], [1.85, 2.031, 6.784], [4.302, 7.063, 5.012], [9.504, 1.694, 4.512], [3.378, 10.593, 3.877], [1.93, 4.054, 1.34], [9.464, 5.851, 1.804], [3.63, 5.405, 8.44], [0.639, 0.921, 2.175], [6.528, 2.272, 8.893], [2.994, 9.24, 8.797], [9.225, 3.172, 9.877], [7.117, 3.638, 1.129], [3.55, 2.42, 8.701], [2.046, 9.462, 1.508], [10.323, 8.77, 2.62], [1.226, 1.24, 4.518], [2.37, 8.288, 4.016], [5.243, 8.682, 6.892], [0.753, 3.751, 4.199], [3.645, 7.022, 0.319], [1.668, 3.909, 9.365], [0.69, 10.644, 8.019], [1.283, 6.559, 1.159], [4.866, 7.735, 2.397], [6.348, 0.46, 6.141], [10.251, 10.253, 10.602], [7.218, 6.857, 0.542], [4.505, 2.516, 6.319], [8.429, 1.539, 1.488], [5.388, 9.634, 10.362], [6.711, 2.889, 3.726], [10.092, 3.392, 2.101], [7.88, 0.044, 9.677], [1.321, 6.701, 9.047], [0.343, 6.568, 4.228], [8.975, 4.812, 5.09], [9.259, 7.799, 9.97], [6.59, 0.567, 3.15], [3.93, 2.843, 3.736], [5.025, 0.324, 8.396], [2.16, 1.138, 10.348], [8.296, 9.91, 4.547]]}}, "structure_relaxed_by_dft": {"cubic_cell_side_angstrom": 10.619, "positions_angstrom": {"Al": [[8.631, 0.102, 0.591], [8.102, 5.792, 6.136], [5.747, 1.696, 7.311], [1.129, 0.124, 0.672], [6.698, 2.011, 2.024], [1.738, 8.173, 8.034], [6.128, 0.606, 9.84], [8.801, 3.234, 0.929], [4.83, 9.096, 8.633], [7.17, 9.503, 3.151], [2.808, 2.819, 10.302], [0.006, 6.219, 7.826], [0.093, 2.239, 3.316], [5.942, 3.472, 10.346], [10.405, 4.109, 5.685]], "Hf": [[0.471, 5.113, 2.541], [8.265, 3.497, 8.219], [5.49, 7.794, 0.437], [5.519, 3.879, 5.084], [1.325, 10.049, 3.444], [3.125, 1.536, 5.071], [2.691, 0.627, 8.265], [9.464, 9.487, 8.655], [4.698, 6.51, 7.126], [7.549, 1.405, 4.773], [9.037, 7.646, 1.297], [10.586, 0.931, 6.272], [2.381, 5.544, 10.261], [3.774, 4.218, 2.31], [2.616, 3.894, 7.47], [2.197, 6.265, 5.149], [7.541, 6.653, 9.134], [2.727, 7.614, 2.048], [6.065, 6.828, 3.981], [9.68, 8.143, 4.433], [7.225, 9.27, 6.288], [3.985, 9.062, 5.164]], "N": [[8.879, 5.55, 7.821], [6.266, 5.669, 5.932], [5.525, 7.3, 8.968], [4.202, 3.948, 0.31], [1.021, 5.163, 6.641]], "O": [[7.829, 7.66, 3.148], [5.346, 5.094, 3.312], [5.708, 1.645, 0.577], [0.239, 9.627, 5.131], [2.647, 5.744, 3.164], [5.952, 8.911, 4.459], [3.605, 4.841, 5.855], [8.189, 7.5, 5.661], [7.805, 9.435, 1.465], [9.843, 2.788, 6.873], [6.978, 2.851, 6.354], [6.807, 4.691, 9.209], [10.618, 8.047, 7.491], [7.779, 8.462, 8.026], [2.733, 7.615, 6.666], [8.871, 10.584, 6.952], [3.265, 10.539, 6.38], [1.837, 2.011, 6.784], [4.299, 7.045, 4.999], [9.482, 1.69, 4.501], [3.382, 10.566, 3.852], [1.923, 4.06, 1.339], [9.426, 5.811, 1.759], [3.604, 5.398, 8.427], [0.645, 0.927, 2.166], [6.516, 2.253, 8.86], [2.985, 9.207, 8.78], [9.199, 3.171, 9.856], [7.088, 3.641, 1.131], [3.559, 2.417, 8.693], [2.048, 9.442, 1.505], [10.308, 8.754, 2.621], [1.225, 1.231, 4.51], [2.361, 8.269, 4.012], [5.226, 8.654, 6.879], [0.774, 3.734, 4.199], [3.66, 6.953, 0.36], [1.661, 3.892, 9.339], [0.705, 10.549, 7.991], [1.257, 6.572, 1.16], [4.872, 7.73, 2.415], [6.291, 0.456, 6.107], [10.224, 10.218, 10.567], [7.216, 6.849, 0.528], [4.468, 2.513, 6.326], [8.405, 1.548, 1.483], [5.364, 9.617, 10.352], [6.679, 2.872, 3.711], [10.07, 3.38, 2.114], [7.854, 0.041, 9.64], [1.308, 6.717, 9.014], [0.336, 6.552, 4.216], [8.956, 4.802, 5.046], [9.26, 7.759, 9.91], [6.578, 0.558, 3.126], [3.915, 2.844, 3.73], [5.005, 0.314, 8.372], [2.152, 1.138, 10.317], [8.266, 9.886, 4.533]]}}, "run_times": ["melt and quench on the learned potential PET-MAD-S 1.6 (with VASP's single points, to correct its pressure), 6 runs (101 atoms): 5,407 to 6,316 s each on 4 vCPUs (Intel Xeon).", "r²SCAN+rVV10 relaxation in VASP, 6 runs (101 atoms): 312 to 595 s each on 16 vCPUs (AMD EPYC).", "r²SCAN response to a field in VASP, 4 runs (101 atoms): 890 to 1,664 s each on 16 vCPUs (AMD EPYC, Intel Xeon).", "r²SCAN+rVV10 force constants in VASP, 4 runs (101 atoms): 515 to 712 s each on 16 vCPUs (AMD EPYC, Intel Xeon).", "r²SCAN+rVV10 elastic constants in VASP, 6 runs (101 atoms): 848 to 1,304 s each on 16 vCPUs (AMD EPYC, Intel Xeon).", "HSE06 levels in VASP, 4 runs (101 atoms): 130 to 341 s each on 16 vCPUs (AMD EPYC, Intel Xeon).", "r²SCAN optical spectrum in VASP, 4 runs (101 atoms): 463 to 700 s each on 16 vCPUs (AMD EPYC)."]}